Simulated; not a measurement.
{"formula": "MnNi2Ge3", "space_group": "Cmmm", "property": "altermagnetism and spin splitting", "method": {"name": "r²SCAN", "program": "dft", "known_error": "Its classing of a given order agreed with a second analysis for all 137 antiferromagnets in our tests, so it is as sure as the calculated order and structure."}, "notes": ["The remaining notes are on the crystal's structure and ground state.", "r²SCAN can give a metal moments that are too large, or that the real one lacks, and can choose the wrong order."], "structure": {"cell": {"a": 4.981, "b": 8.961, "c": 3.932}, "sites": [["Mn", "2a", 0, 0, 0], ["Ni", "4e", 0.25, 0.25, 0], ["Ge", "2b", 0.5, 0, 0], ["Ge", "4j", 0, 0.1738, 0.5]], "relaxed_in": "r²SCAN", "starting_structure": "a calculated one from the Open Quantum Materials Database"}, "values": {"is_altermagnet": false, "largest_spin_moment_within_a_sphere_μB": 2.95}, "ground_state": {"method": "r²SCAN", "program": "dft", "energy_above_hull_meV_per_atom": 121, "magnetic_order": "antiferromagnetic"}, "notes_on_the_results": {"notes": ["In the calculated order, spins are parallel out to 4.98 Å, and opposed in all of the Mn–Mn pairs at 5.13 Å and in none at 6.35 Å. The real crystal's pattern can be another.", "It isn't an altermagnet, since a translation takes one spin's atoms to the other's, which makes the two spins' bands the same at every k-point. None of the orders that were searched is one."]}}